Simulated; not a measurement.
{"formula": "MnSn2TeO8", "space_group": "Cmmm", "property": "band gap", "method": {"name": "HSE06, without phonons or spin–orbit coupling", "program": "dft", "known_error": "In our tests HSE06 left no gap in two magnets that are measured to have one of about 1 eV or more."}, "notes": ["The calculation keeps the crystal's symmetry, so it could miss a gap that needs orbitals or charges to order, or atoms to pair.", "The remaining notes are on the crystal's structure and ground state.", "r²SCAN+U can choose the wrong magnetic order, or give one to a crystal that really has none."], "caution": "The crystal's structure or ground state is in some doubt; see the notes after the results.", "values": {"band_gap_eV": 0.0, "sizes_of_the_largest_moments_within_atomic_spheres_μB": {"Mn": 4.12}}, "structure": {"cell": {"a": 6.674, "b": 6.681, "c": 6.418}, "sites": [["Mn", "2a", 0, 0, 0], ["Sn", "4l", 0, 0.5, 0.2448], ["Te", "2d", 0, 0, 0.5], ["O", "4g", 0.3073, 0, 0], ["O", "4h", 0.2972, 0, 0.5], ["O", "8n", 0, 0.1909, 0.2769]], "relaxed_in": "r²SCAN+U (U = 1.7 eV on Mn)", "starting_structure": "a calculated one from the Alexandria database"}, "ground_state": {"method": "r²SCAN+U", "program": "dft", "energy_above_hull_meV_per_atom": 50, "band_gap_eV": 0.0, "band_gap_with_spin_orbit_eV": 0.0, "magnetic_order": "antiferromagnetic", "kind_of_order_is_decided_in_this_method": false}, "notes_on_the_results": {"notes": ["The remaining notes are on the crystal's structure and ground state.", "The magnetic order is undecided, since the lowest states are too close to rank with confidence.", "The crystal comes out as a metal with its U, which suits insulators: a U favours moments, and an order of charges or orbitals that would open a gap can be missed."]}, "run_times": {"this_property": ["HSE06 single point with band energies, 2 runs (24 atoms, 54 k-points, bands at 3 k-points, spin-polarised): 6.6 to 7.3 min each on 16 vCPUs (AMD EPYC).", "PBEsol+U single point, 2 runs (24 atoms, 3×3×3 k-mesh, spin-polarised): 13 to 15 s each on 4 vCPUs (AMD EPYC).", "PBEsol+U search for the lowest filling of the orbitals (24 atoms, 3×3×3 k-mesh, spin-polarised, light settings): 16 s on 4 vCPUs (AMD EPYC).", "Together these used 3.8 vCPU-hours."]}}